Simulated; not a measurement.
{"material": "amorphous SiO₂/largely crystalline HfO₂ with an oxide layer of 75% Tb and 25% Pr", "family": "dipole layers between amorphous silica and largely crystalline hafnia", "design": {"dopant": "Pr", "codopant": "Tb", "share": 75}, "added_cations_1e14_per_cm2": {"Pr": 1.81, "Tb": 5.44}, "method": "Learned potentials made this structure. NEP89 quenched the two films, and PET-MAD relaxed them, and then, with every mass set to 25 u, melted the middle of the stack at 5000 K, held it at 3200 K for 4.5 ps, cooled it to 1400 K in 9 ps and then to 100 K, and relaxed it. r²SCAN in our DFT code at 500 eV (PAW, Γ point, dipole correction) then relaxed it for up to 12 steps, towards 0.12 eV/Å. Atoms tagged 0 stayed where the potentials put them, and those tagged 2 moved as one body. The undoped stacks' and crystalline oxides' values were calculated beforehand in our DFT code, with the same PAW files. A threshold shift is the vacuum step of a blank, which is the same stack with a layer of HfO₂, less this stack's. The learned potential is poor for open 4f shells, so it melted La in place of Pr, and only the DFT relaxation tells the two apart. There Pr is trivalent, with its 4f electrons held in the core, so their levels are left out of the gap. The learned potential is poor for open 4f shells, so it melted Y in place of Tb, and only the DFT relaxation tells the two apart. There Tb is trivalent, with its 4f electrons held in the core, so their levels are left out of the gap.", "check_against_measurements": "This method missed its check: for six elements, differences between mean shifts were 0.32 V off, where 0.25 was allowed and predicting no change gives 0.44. That supports a large change's direction, and not its size. The other quantities are unchecked. No measured shift was compared for Pr. No measured shift was compared for Tb.", "limits": "There is no silicon channel, gate metal or fixed charge, and the layer was put at the interface by hand. The potentials have no explicit long-range electrostatics. PET-MAD's energies favour large dipoles more than r²SCAN's do, so it probably exaggerates differences between layers. The slab's free faces can set its gap. The melt's height is fixed by an assumed volume for each oxide, which the added thickness mostly repeats.", "note": "This is one small glass. Its step scatters from glass to glass by 0.6 to 1.2 V, depending on the layer, so only the mean of many is a prediction. A state's shares are as our DFT code divides it among the atoms, and another division would give other shares.", "caution": "Some of these results are doubtful; see the notes after them.", "zero_of_the_shifts": "The blank only adds HfO₂ to HfO₂, which should shift nothing, yet its vacuum step lies 0.26 ± 0.05 V from that of the stack with no layer, for an unknown cause. So the zero of these shifts is unsure by about that much, and those from the blank were mostly more negative than the measured ones.", "threshold_shift_of_all_cells_V": {"mean": -0.464, "standard_error": 0.074, "cells": 128, "mean_from_the_stack_with_no_layer": -0.199}, "r2SCAN": {"vacuum_step_hafnia_less_silica_eV": -0.575, "slab_gap_eV": 4.486, "highest_filled_state_shares": {"O": 0.95, "Si": 0.0, "Hf": 0.04, "Pr": 0.0, "Tb": 0.0}, "lowest_empty_state_shares": {"O": 0.39, "Si": 0.0, "Hf": 0.6, "Pr": 0.0, "Tb": 0.0}, "threshold_shift_V": -1.255, "largest_force_left_eV_per_angstrom": 0.099, "dopants": {"Pr": {"effective_coordination_number": 6.54, "oxygen_bond_angstrom": 2.441, "share_of_its_oxygens_on_Si": 0.23, "share_of_its_oxygens_on_Hf": 0.69}, "Tb": {"effective_coordination_number": 5.04, "oxygen_bond_angstrom": 2.252, "share_of_its_oxygens_on_Si": 0.44, "share_of_its_oxygens_on_Hf": 0.52}}, "Si_O_Si_bridges": 43, "oxygens_on_one_Si": 10, "O_O_bonds": 0}, "structure_from_the_learned_potentials": {"cell_angstrom": [10.5, 10.5, 29.0], "elements": "O O Si O O Si O O O O Si Si O Si O O Si Si Si O Si O O O Si Si O O O O Si Si O O O O Si O O O O O Si O Si Si O Si O O O O Si O O O O O O O O Si O Si Si Si O O Si O O O O O Hf O O O O O O Hf Hf Hf Hf O Hf Hf O O O O O O O Hf O Hf O O O O O O Hf O Hf Hf O O Hf O Hf O O O O O Hf Hf Hf O O Hf O O O Hf O O O Hf Hf O O Hf O O O O Hf Hf O O Pr O Tb O O Pr O O O Tb Tb Tb O O O O O Tb Tb O", "tags": "10011100110111100111001010010100011010000001010000110001011001111111010121122121211112211111222221211221122211222122111111112222111221221211222211111111111111111111", "positions_angstrom": [[9.952, 5.284, 10.909], [4.109, 6.675, 7.278], [1.584, 4.051, 7.801], [9.074, 9.016, 11.897], [7.179, 5.523, 11.076], [0.921, 4.494, 10.875], [2.352, 7.379, 5.524], [8.678, 5.124, 7.418], [4.471, 1.248, 10.294], [8.732, 3.214, 9.465], [1.629, 8.667, 6.245], [8.589, 4.988, 11.791], [2.438, 8.829, 14.993], [1.772, 8.745, 9.441], [4.823, 1.175, 15.003], [1.655, 8.47, 7.871], [7.398, 9.168, 8.334], [2.022, 8.724, 13.471], [9.334, 9.824, 10.55], [1.966, 5.374, 11.814], [3.836, 0.393, 6.103], [2.869, 3.189, 7.333], [2.165, 10.034, 12.587], [0.127, 3.354, 7.637], [2.945, 6.622, 11.396], [7.943, 5.652, 6.054], [7.91, 9.407, 5.234], [0.345, 9.466, 10.003], [6.96, 10.434, 7.414], [2.106, 7.382, 10.226], [5.672, 6.67, 7.697], [6.789, 10.482, 5.793], [5.194, 10.15, 5.553], [2.001, 1.5, 9.533], [3.301, 3.303, 14.407], [5.534, 3.272, 6.459], [9.57, 9.284, 13.421], [0.074, 8.82, 5.757], [6.182, 8.06, 8.393], [6.534, 6.389, 6.366], [7.602, 4.289, 5.182], [2.514, 9.981, 5.851], [3.943, 3.288, 6.103], [3.045, 9.689, 9.688], [9.007, 8.393, 5.96], [4.773, 2.65, 14.253], [3.984, 0.674, 7.708], [2.973, 6.073, 6.272], [8.116, 2.613, 7.084], [3.692, 1.853, 5.349], [0.764, 3.136, 11.682], [1.596, 4.435, 9.403], [9.042, 3.619, 7.932], [3.614, 4.779, 5.449], [7.008, 1.477, 5.149], [4.466, 6.191, 10.908], [8.846, 6.849, 5.407], [2.868, 7.481, 12.775], [8.435, 3.344, 11.981], [8.65, 8.45, 7.558], [5.913, 5.393, 8.666], [3.359, 0.734, 9.218], [9.436, 0.98, 10.783], [8.393, 2.294, 10.749], [5.435, 2.237, 11.098], [5.728, 5.268, 10.317], [5.147, 2.301, 12.689], [5.296, 3.737, 10.531], [7.038, 2.917, 5.918], [7.985, 9.608, 9.733], [1.665, 5.462, 7.023], [6.924, 1.652, 10.779], [0.615, 5.996, 23.845], [1.703, 1.457, 16.047], [3.094, 4.222, 19.62], [8.255, 7.737, 21.836], [5.534, 0.742, 22.031], [5.371, 9.391, 16.344], [8.299, 2.485, 23.791], [2.092, 3.368, 17.897], [0.609, 2.496, 23.85], [5.54, 9.426, 18.408], [3.018, 7.521, 19.643], [0.43, 6.047, 17.785], [5.892, 6.052, 17.876], [0.608, 9.498, 23.851], [7.007, 4.236, 23.418], [8.147, 7.681, 19.749], [6.893, 9.548, 19.978], [6.707, 6.248, 16.071], [5.826, 3.525, 15.073], [6.944, 5.981, 19.657], [8.255, 4.234, 21.833], [8.299, 9.482, 23.797], [5.534, 4.242, 22.028], [1.757, 7.747, 23.422], [0.284, 0.744, 22.034], [3.07, 0.894, 19.775], [3.005, 7.753, 21.836], [7.07, 2.514, 19.654], [0.186, 3.544, 14.99], [8.255, 0.733, 21.838], [5.534, 7.745, 22.03], [9.497, 2.545, 20.227], [1.966, 3.474, 15.867], [0.282, 7.746, 22.035], [4.419, 2.492, 22.317], [7.005, 7.737, 23.421], [8.099, 1.898, 15.558], [4.453, 7.6, 18.263], [1.755, 0.746, 23.425], [8.304, 5.981, 23.791], [9.67, 2.491, 22.32], [9.485, 9.484, 20.049], [5.858, 2.49, 23.845], [3.05, 9.498, 23.796], [4.306, 2.508, 20.06], [1.559, 8.138, 18.331], [8.268, 4.303, 19.607], [0.054, 9.503, 18.264], [0.435, 2.409, 18.794], [0.351, 8.176, 13.59], [4.482, 4.576, 18.068], [8.046, 0.767, 19.615], [3.006, 4.244, 21.832], [3.056, 5.997, 23.786], [3.053, 2.5, 23.794], [9.672, 5.99, 22.319], [9.639, 6.169, 15.94], [9.891, 9.592, 16.412], [4.121, 5.933, 20.277], [9.668, 9.493, 22.323], [7.004, 0.737, 23.423], [1.45, 0.444, 18.723], [5.862, 5.99, 23.842], [4.422, 5.993, 22.314], [4.17, 0.568, 18.079], [0.284, 4.241, 22.034], [1.777, 2.554, 20.225], [9.405, 6.005, 20.221], [1.76, 4.244, 23.42], [4.418, 9.494, 22.321], [5.857, 9.49, 23.849], [3.005, 0.751, 21.839], [7.967, 4.288, 15.386], [6.91, 0.454, 17.809], [3.353, 10.382, 16.057], [7.259, 4.321, 17.769], [9.979, 4.245, 18.234], [5.666, 2.577, 17.81], [10.174, 0.28, 13.482], [7.007, 7.957, 18.03], [3.946, 9.465, 20.105], [10.112, 1.149, 15.476], [0.395, 5.812, 14.255], [6.796, 0.196, 15.436], [8.856, 5.531, 13.29], [1.606, 5.53, 16.185], [1.783, 5.788, 19.292], [9.553, 1.003, 18.17], [9.529, 7.58, 18.165], [8.288, 7.798, 16.222], [1.192, 1.101, 11.495], [8.246, 9.138, 14.37]]}, "structure_after_r2SCAN": {"cell_angstrom": [10.5, 10.5, 29.0], "elements": "O O Si O O Si O O O O Si Si O Si O O Si Si Si O Si O O O Si Si O O O O Si Si O O O O Si O O O O O Si O Si Si O Si O O O O Si O O O O O O O O Si O Si Si Si O O Si O O O O O Hf O O O O O O Hf Hf Hf Hf O Hf Hf O O O O O O O Hf O Hf O O O O O O Hf O Hf Hf O O Hf O Hf O O O O O Hf Hf Hf O O Hf O O O Hf O O O Hf Hf O O Hf O O O O Hf Hf O O Pr O Tb O O Pr O O O Tb Tb Tb O O O O O Tb Tb O", "tags": "10011100110111100111001010010100011010000001010000110001011001111111010121122121211112211111222221211221122211222122111111112222111221221211222211111111111111111111", "positions_angstrom": [[10.032, 5.306, 10.726], [4.109, 6.675, 7.278], [1.584, 4.051, 7.801], [9.286, 9.049, 11.844], [7.294, 5.577, 11.022], [0.998, 4.54, 10.827], [2.352, 7.379, 5.524], [8.678, 5.124, 7.418], [4.605, 1.26, 10.187], [8.74, 3.237, 9.456], [1.629, 8.667, 6.245], [8.727, 5.055, 11.705], [2.811, 8.984, 14.907], [1.844, 8.774, 9.427], [5.145, 1.379, 15.151], [1.655, 8.47, 7.871], [7.398, 9.168, 8.334], [2.316, 8.808, 13.42], [9.434, 9.87, 10.488], [2.037, 5.432, 11.775], [3.836, 0.393, 6.103], [2.869, 3.189, 7.333], [2.434, 10.065, 12.467], [0.127, 3.354, 7.637], [3.06, 6.653, 11.365], [7.943, 5.652, 6.054], [7.91, 9.407, 5.234], [0.439, 9.533, 9.937], [6.96, 10.434, 7.414], [2.191, 7.42, 10.225], [5.672, 6.67, 7.697], [6.789, 10.482, 5.793], [5.194, 10.15, 5.553], [2.076, 1.528, 9.552], [3.604, 3.334, 14.247], [5.534, 3.272, 6.459], [9.887, 9.326, 13.329], [0.074, 8.82, 5.757], [6.182, 8.06, 8.393], [6.534, 6.389, 6.366], [7.602, 4.289, 5.182], [2.514, 9.981, 5.851], [3.943, 3.288, 6.103], [3.133, 9.693, 9.646], [9.007, 8.393, 5.96], [5.09, 2.698, 14.136], [3.984, 0.674, 7.708], [2.973, 6.073, 6.272], [8.116, 2.613, 7.084], [3.692, 1.853, 5.349], [0.823, 3.217, 11.675], [1.699, 4.443, 9.38], [9.042, 3.619, 7.932], [3.614, 4.779, 5.449], [7.008, 1.477, 5.149], [4.557, 6.184, 10.877], [8.846, 6.849, 5.407], [3.067, 7.482, 12.757], [8.54, 3.409, 11.958], [8.65, 8.45, 7.558], [5.913, 5.393, 8.666], [3.413, 0.747, 9.219], [9.537, 1.022, 10.752], [8.489, 2.324, 10.754], [5.554, 2.185, 11.068], [5.825, 5.263, 10.322], [5.249, 2.034, 12.638], [5.445, 3.73, 10.622], [7.038, 2.917, 5.918], [8.055, 9.617, 9.714], [1.665, 5.462, 7.023], [7.053, 1.621, 10.78], [1.434, 5.815, 23.57], [1.854, 1.557, 16.111], [3.862, 4.034, 19.347], [9.074, 7.557, 21.561], [6.354, 0.561, 21.756], [5.695, 9.33, 16.146], [9.118, 2.305, 23.516], [2.852, 3.286, 17.649], [1.428, 2.316, 23.575], [6.157, 9.262, 18.169], [3.713, 7.31, 19.406], [1.006, 5.965, 17.755], [6.546, 5.87, 17.744], [1.427, 9.318, 23.576], [7.826, 4.056, 23.143], [8.801, 7.534, 19.522], [7.602, 9.376, 19.772], [7.216, 6.149, 15.907], [6.261, 3.662, 14.566], [7.726, 5.794, 19.486], [9.074, 4.054, 21.558], [9.118, 9.302, 23.521], [6.353, 4.061, 21.753], [2.576, 7.567, 23.147], [1.104, 0.563, 21.759], [3.817, 0.745, 19.548], [3.824, 7.572, 21.56], [7.853, 2.311, 19.362], [0.518, 3.606, 14.764], [9.074, 0.553, 21.563], [6.353, 7.564, 21.755], [10.296, 2.349, 19.939], [2.298, 3.514, 15.696], [1.101, 7.566, 21.76], [5.238, 2.312, 22.042], [7.824, 7.557, 23.146], [8.27, 1.892, 15.553], [5.08, 7.419, 17.996], [2.574, 0.566, 23.15], [9.123, 5.801, 23.516], [10.489, 2.31, 22.044], [10.241, 9.353, 19.814], [6.677, 2.309, 23.57], [3.87, 9.318, 23.52], [5.07, 2.344, 19.852], [2.159, 7.892, 18.163], [9.051, 4.09, 19.324], [0.732, 9.33, 17.992], [1.218, 2.205, 18.441], [0.661, 8.255, 13.508], [5.229, 4.337, 17.829], [8.773, 0.547, 19.385], [3.825, 4.064, 21.557], [3.875, 5.816, 23.511], [3.872, 2.319, 23.519], [10.491, 5.81, 22.044], [10.095, 6.065, 15.81], [10.545, 9.432, 16.152], [4.915, 5.761, 19.982], [10.487, 9.313, 22.047], [7.823, 0.556, 23.147], [2.303, 0.174, 18.305], [6.681, 5.81, 23.567], [5.242, 5.813, 22.038], [4.958, 0.535, 17.921], [1.103, 4.061, 21.759], [2.521, 2.322, 19.912], [10.252, 5.837, 19.838], [2.579, 4.064, 23.145], [5.237, 9.313, 22.046], [6.676, 9.309, 23.574], [3.824, 0.57, 21.564], [8.426, 4.272, 15.119], [7.62, 0.13, 17.505], [3.655, 10.487, 16.141], [8.0, 4.224, 17.536], [10.734, 4.005, 17.948], [6.486, 2.395, 17.501], [10.427, 0.344, 13.395], [7.586, 7.781, 17.865], [4.682, 9.284, 19.829], [10.316, 1.07, 15.523], [0.818, 5.802, 14.1], [7.04, 0.103, 15.154], [9.148, 5.631, 13.151], [2.078, 5.509, 16.037], [2.519, 5.594, 19.096], [10.252, 0.802, 17.914], [10.116, 7.525, 17.933], [8.803, 7.725, 16.04], [1.296, 1.16, 11.544], [8.593, 9.168, 14.299]]}, "notes_on_the_results": {"known_limit": "Where our DFT code holds a lanthanide's 4f shell in the core, it uses pslibrary's PAW files with an added f projector. That projector was set by agreement with VASP, so a repeat in VASP isn't wholly independent. "}, "run_times": ["melt and quench of 2 cells with the learned potential PET-MAD, 64 runs (164 atoms): 2,642 to 5,636 s each on 4 vCPUs (AMD EPYC, Intel Xeon).", "r²SCAN relaxation in our DFT code, 128 runs (164 atoms): 145 to 1,518 s each on 16 vCPUs (AMD EPYC, Intel Xeon).", "HSE06 single point in our DFT code, 4 runs (164 atoms): 459 to 726 s each on 16 vCPUs (AMD EPYC)."]}